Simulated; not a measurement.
{"formula": "MgRhPtGa", "space_group": "F-43m", "property": "Bader charges", "method": {"name": "r²SCAN, with Bader's analysis of the density", "program": "our DFT code", "known_error": "In our tests on over 100 crystals, our DFT code's and VASP's mean charges of an element differed by 0.01 e in the median, and by about 0.3 e at most, in perchlorates, where our DFT code's match a calculation with all the electrons."}, "notes": ["A Bader charge is not an oxidation state: in a salt it's usually smaller, and in an alloy it also counts how the atoms share the space.", "Our own script averages the atoms' charges, and gives any maximum of the density on a bond between two like atoms of a non-metal or metalloid to those atoms.", "Electrons between the atoms, as in an electride, count as an atom's unless the density has a maximum there.", "The values leave out spin–orbit coupling."], "values": {"mean_charges_e": {"Mg": 1.63, "Rh": -0.83, "Pt": -1.42, "Ga": 0.63}, "mean_basin_volumes_Å3": {"Mg": 4.8, "Rh": 18.8, "Pt": 22.1, "Ga": 11.6}}, "structure": {"cell": {"a": 6.12}, "sites": [["Mg", "4a", 0, 0, 0], ["Rh", "4c", 0.25, 0.25, 0.25], ["Pt", "4d", 0.75, 0.75, 0.75], ["Ga", "4b", 0.5, 0.5, 0.5]], "relaxed_in": "r²SCAN", "starting_structure": "a calculated one from the Alexandria database"}, "ground_state": {"method": "r²SCAN", "program": "our DFT code", "energy_above_hull_meV_per_atom": 61, "magnetic_order": "none"}, "run_times": {"this_property": ["Our DFT code, r²SCAN single point with Bader charges (4 atoms, 15×15×15 k-mesh): 13 s on 4 vCPUs (AMD EPYC)."]}}